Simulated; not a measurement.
{"material": "amorphous Sr₀.₈Si₀.₂O₁.₂ on InP", "family": "amorphous insulators on silicon, germanium and other cubic channels", "design": {"channel": "InP", "host": "Sr", "guest": "Si", "share": 0.2, "nitrogen": 0}, "what": "one periodic stack of amorphous Sr₀.₈Si₀.₂O₁.₂ and InP(001), with two interfaces", "formula": "In48Sr52O90P40Si13", "method": "A stack is periodic, with two abrupt interfaces on InP(001), and has no native oxide, interlayer, hydrogen or fixed charge. Both of the channel's faces end in In. The insulator has just enough extra anions to take the electrons of the faces' cut bonds. The insulator was melted and quenched between the faces by the learned potential PET-MAD, with every mass set to 25 u, under restraints that keep the channel whole, its back bonds free of anions, the anions apart and the film unpolarised. Then r²SCAN relaxed it for up to about eight steps at one k-point, with the channel's inner planes held, and lined up the two sides by the potentials at their atoms. The insulator's edges are medians over 6 cells of the glass alone, which PET-MAD quenched and r²SCAN relaxed. They are from PBE0 with 1/ε∞ of exact exchange, in one snapshot of PET-MAD's zero-point and 300 K vibrations. The channel's edges are HSE06's at r²SCAN's lattice, with the valence edge raised as spin–orbit coupling raises r²SCAN's. The code is our DFT code, but for the channel's lattice and spin–orbit shift and the glass's ε∞, which are VASP's.", "check_against_measurements": {"summary": "This method failed its check, against internal photoemission from one group on 12 channels and photoemission from seven groups on silicon. Between channels, a change in the insulator's conduction edge over the channel's valence edge was 0.68 eV off (root mean square), where 0.5 was allowed and predicting no change gives 0.70. A change of insulator was 0.69 eV off for electrons, against 0.64, and 0.87 for holes, against 0.92. Without silica, both were about twice as far off as predicting no change. Against internal photoemission, the conduction edges of insulators other than silica lay 0.5 eV too low on silicon, on average, and 0.5 eV too high on germanium. Barriers for holes were 0.7 eV too high on average, and Al₂O₃'s and HfO₂'s on silicon 0.9 to 2.3 eV too high. Nine of the alloy channels weren't compared, SiGe among them. The channel's gap, which the barrier for electrons subtracts, is unchecked, as are the density, the permittivity and the bonds.", "properties": {}}, "caveats": ["The potential feels no long-range field, and it sets where the ions near the interface end up, and so the interface's dipole. Melting eight pairs again in r²SCAN moved their mean barriers by up to 0.7 eV, and the standard errors leave that out.", "A stack has a gap if r²SCAN gives it over 0.3 eV at its one k-point. The others are averaged in, and the mean is unsound if they are the majority.", "By our own rule, a cell is partly crystallised if its cations' strongest Bragg peak is over half a perfect crystal's. Glassy ones have 0.15 to 0.4 of it, and some lie between.", "The hybrid's gaps of these glasses can miss those of real films by about 2 eV either way. Silica's is 9.9 eV against a measured 8.9 (Afanas'ev and Stesmans, 2000)."], "this_stack": {"electron_barrier_ev": 2.883, "hole_barrier_ev": 0.876, "r2scan_gap_at_one_k_point_ev": 0.571}, "mean_of_all_stacks": {"electron_barrier_ev": 2.122, "hole_barrier_ev": 1.636, "percent_with_a_gap": 100.0}, "partly_crystallised": false, "strongest_bragg_peak_of_the_cations": 0.177, "mean_atom_of_the_channel_faces": {"bonds_to_insulator_anions": 2.125, "bonds_to_insulator_cations": 0.062, "bonds_along_the_face": 0.0, "share_with_under_four_bonds": 0.125}, "largest_force_left_ev_angstrom": 0.429, "quench_ps": 13.8, "structure_from_learned_potential": {"lattice_angstrom": [[11.81, 0.0, 0.0], [0.0, 11.81, 0.0], [0.0, 0.0, 37.024]], "sites_fractional": [["In", 0.9892, 0.0011, 0.4006], ["In", 0.1816, 0.2548, 0.4187], ["In", 0.0255, 0.5158, 0.4118], ["In", 0.2613, 0.7418, 0.402], ["In", 0.5169, 0.0029, 0.3937], ["In", 0.7297, 0.2509, 0.3893], ["In", 0.5349, 0.547, 0.4011], ["In", 0.7728, 0.7602, 0.3976], ["P", 0.1228, 0.377, 0.3635], ["P", 0.3625, 0.1271, 0.3653], ["P", 0.126, 0.8742, 0.3634], ["P", 0.3857, 0.633, 0.3598], ["P", 0.6132, 0.3928, 0.3565], ["P", 0.8789, 0.1316, 0.3589], ["P", 0.639, 0.8737, 0.3569], ["P", 0.8909, 0.619, 0.3624], ["In", 0.0076, 0.257, 0.3193], ["In", 0.2525, 0.0029, 0.3213], ["In", 0.0028, 0.7507, 0.3202], ["In", 0.2519, 0.4982, 0.3213], ["In", 0.4889, 0.2451, 0.321], ["In", 0.7547, 0.0046, 0.3177], ["In", 0.506, 0.7558, 0.3178], ["In", 0.7567, 0.5062, 0.3194], ["P", 0.125, 0.125, 0.2791], ["P", 0.375, 0.375, 0.2791], ["P", 0.125, 0.625, 0.2791], ["P", 0.375, 0.875, 0.2791], ["P", 0.625, 0.125, 0.2791], ["P", 0.875, 0.375, 0.2791], ["P", 0.625, 0.625, 0.2791], ["P", 0.875, 0.875, 0.2791], ["In", 0.0, 0.0, 0.2392], ["In", 0.25, 0.25, 0.2392], ["In", 0.0, 0.5, 0.2392], ["In", 0.25, 0.75, 0.2392], ["In", 0.5, 0.0, 0.2392], ["In", 0.75, 0.25, 0.2392], ["In", 0.5, 0.5, 0.2392], ["In", 0.75, 0.75, 0.2392], ["P", 0.125, 0.375, 0.1994], ["P", 0.375, 0.125, 0.1994], ["P", 0.125, 0.875, 0.1994], ["P", 0.375, 0.625, 0.1994], ["P", 0.625, 0.375, 0.1994], ["P", 0.875, 0.125, 0.1994], ["P", 0.625, 0.875, 0.1994], ["P", 0.875, 0.625, 0.1994], ["In", 0.0, 0.25, 0.1595], ["In", 0.25, 0.0, 0.1595], ["In", 0.0, 0.75, 0.1595], ["In", 0.25, 0.5, 0.1595], ["In", 0.5, 0.25, 0.1595], ["In", 0.75, 0.0, 0.1595], ["In", 0.5, 0.75, 0.1595], ["In", 0.75, 0.5, 0.1595], ["P", 0.125, 0.125, 0.1196], ["P", 0.375, 0.375, 0.1196], ["P", 0.125, 0.625, 0.1196], ["P", 0.375, 0.875, 0.1196], ["P", 0.625, 0.125, 0.1196], ["P", 0.875, 0.375, 0.1196], ["P", 0.625, 0.625, 0.1196], ["P", 0.875, 0.875, 0.1196], ["In", 0.0023, 0.9994, 0.0782], ["In", 0.2555, 0.243, 0.0807], ["In", 0.9935, 0.5083, 0.0823], ["In", 0.2592, 0.7401, 0.0798], ["In", 0.5029, 0.0031, 0.0793], ["In", 0.7509, 0.2481, 0.0777], ["In", 0.5006, 0.5033, 0.0761], ["In", 0.7481, 0.7535, 0.0778], ["P", 0.1201, 0.3743, 0.0506], ["P", 0.3772, 0.1248, 0.0375], ["P", 0.1347, 0.8671, 0.0424], ["P", 0.3745, 0.6229, 0.0347], ["P", 0.635, 0.3789, 0.0349], ["P", 0.8797, 0.127, 0.0378], ["P", 0.6363, 0.8922, 0.0392], ["P", 0.8877, 0.6335, 0.0387], ["In", 0.9986, 0.2756, 0.0026], ["In", 0.2874, 0.9552, 0.0018], ["In", 0.056, 0.7139, 0.9995], ["In", 0.2338, 0.4575, 0.0002], ["In", 0.4896, 0.2636, 0.9978], ["In", 0.7921, 0.9802, 0.9919], ["In", 0.477, 0.7997, 0.0035], ["In", 0.7896, 0.4908, 0.9983], ["Sr", 0.6319, 0.733, 0.7535], ["Sr", 0.9202, 0.2579, 0.4614], ["Si", 0.4609, 0.9442, 0.7968], ["O", 0.8125, 0.9313, 0.8742], ["Sr", 0.8016, 0.3738, 0.7861], ["Sr", 0.428, 0.3543, 0.6131], ["O", 0.5853, 0.9492, 0.7783], ["O", 0.4644, 0.8491, 0.8301], ["O", 0.7443, 0.3214, 0.44], ["O", 0.314, 0.2512, 0.4552], ["O", 0.2662, 0.0231, 0.5164], ["Sr", 0.2464, 0.2147, 0.9294], ["Sr", 0.0239, 0.4927, 0.5053], ["O", 0.1103, 0.5232, 0.7265], ["Si", 0.1065, 0.3923, 0.7447], ["Sr", 0.6356, 0.0785, 0.7212], ["O", 0.9701, 0.2279, 0.6488], ["O", 0.7153, 0.5075, 0.6672], ["O", 0.2078, 0.3841, 0.774], ["O", 0.8952, 0.3824, 0.9704], ["Sr", 0.0526, 0.7667, 0.4529], ["O", 0.1585, 0.5619, 0.8787], ["O", 0.4327, 0.2802, 0.8315], ["Si", 0.7941, 0.7965, 0.8713], ["Sr", 0.038, 0.7155, 0.5813], ["Si", 0.6106, 0.1059, 0.9264], ["O", 0.4535, 0.7958, 0.544], ["O", 0.6518, 0.6626, 0.4254], ["O", 0.9597, 0.0246, 0.9696], ["O", 0.9315, 0.5981, 0.4567], ["O", 0.6248, 0.1301, 0.412], ["O", 0.064, 0.2432, 0.8941], ["Sr", 0.3364, 0.8957, 0.7068], ["Sr", 0.5416, 0.7537, 0.4825], ["O", 0.4899, 0.5258, 0.6586], ["Si", 0.2053, 0.8315, 0.6362], ["Sr", 0.6572, 0.7866, 0.5679], ["Sr", 0.371, 0.91, 0.8897], ["O", 0.7161, 0.083, 0.9541], ["Sr", 0.9299, 0.1904, 0.7113], ["O", 0.7507, 0.599, 0.9553], ["Sr", 0.0894, 0.4277, 0.8283], ["O", 0.3323, 0.4428, 0.9021], ["Sr", 0.7333, 0.2988, 0.6484], ["O", 0.363, 0.1245, 0.6998], ["Si", 0.6125, 0.5402, 0.6388], ["Sr", 0.4766, 0.0502, 0.6382], ["Sr", 0.0602, 0.432, 0.9253], ["O", 0.388, 0.1558, 0.5862], ["Sr", 0.344, 0.2185, 0.5235], ["O", 0.0888, 0.5061, 0.5719], ["O", 0.5184, 0.1951, 0.946], ["O", 0.1191, 0.2939, 0.7153], ["Sr", 0.5195, 0.0016, 0.542], ["Sr", 0.7365, 0.5106, 0.4651], ["O", 0.3245, 0.3179, 0.6666], ["O", 0.3527, 0.9264, 0.7714], ["Sr", 0.4649, 0.5523, 0.9435], ["O", 0.0478, 0.1054, 0.5755], ["Sr", 0.8769, 0.0688, 0.6177], ["Sr", 0.8926, 0.6464, 0.8053], ["Si", 0.4147, 0.2523, 0.6925], ["Si", 0.3632, 0.1634, 0.8354], ["O", 0.5922, 0.5051, 0.8918], ["Sr", 0.3948, 0.4316, 0.7872], ["O", 0.044, 0.9767, 0.9067], ["Sr", 0.7564, 0.5216, 0.5619], ["Sr", 0.1261, 0.061, 0.8552], ["O", 0.7764, 0.7664, 0.709], ["O", 0.7221, 0.7591, 0.8352], ["O", 0.07, 0.8171, 0.6439], ["O", 0.4979, 0.9444, 0.446], ["Si", 0.2979, 0.5574, 0.8793], ["O", 0.8028, 0.2419, 0.5919], ["O", 0.2522, 0.9608, 0.6454], ["O", 0.1042, 0.6178, 0.7942], ["Sr", 0.2603, 0.8029, 0.521], ["O", 0.9872, 0.3773, 0.7661], ["Si", 0.1114, 0.6453, 0.7509], ["O", 0.4797, 0.583, 0.748], ["Sr", 0.3041, 0.0177, 0.4527], ["O", 0.6688, 0.1724, 0.8916], ["Sr", 0.8375, 0.7646, 0.5056], ["Sr", 0.2328, 0.1506, 0.7515], ["Sr", 0.4016, 0.6849, 0.6012], ["Sr", 0.641, 0.0028, 0.8488], ["O", 0.5706, 0.7287, 0.9609], ["O", 0.6746, 0.8875, 0.5092], ["O", 0.7848, 0.8191, 0.9699], ["O", 0.3839, 0.3896, 0.9789], ["O", 0.0837, 0.3839, 0.4496], ["O", 0.68, 0.6281, 0.5136], ["Sr", 0.6039, 0.4393, 0.72], ["O", 0.5363, 0.2349, 0.6697], ["Sr", 0.284, 0.4764, 0.4673], ["Si", 0.2177, 0.4974, 0.5542], ["O", 0.6215, 0.4414, 0.6074], ["Sr", 0.7879, 0.5293, 0.892], ["Sr", 0.5092, 0.325, 0.8881], ["O", 0.8574, 0.1088, 0.4964], ["Sr", 0.5251, 0.2721, 0.4492], ["O", 0.854, 0.3949, 0.5162], ["O", 0.2894, 0.7424, 0.6572], ["O", 0.1289, 0.5769, 0.9744], ["Sr", 0.0933, 0.7605, 0.8921], ["Sr", 0.5373, 0.6673, 0.8567], ["O", 0.6261, 0.9625, 0.6008], ["Si", 0.7049, 0.7302, 0.9496], ["O", 0.8773, 0.8807, 0.4286], ["O", 0.1901, 0.021, 0.9591], ["O", 0.3183, 0.5052, 0.5835], ["O", 0.1403, 0.319, 0.9719], ["O", 0.2201, 0.381, 0.5297], ["O", 0.0875, 0.0462, 0.7172], ["O", 0.0408, 0.8228, 0.5154], ["O", 0.226, 0.8125, 0.592], ["O", 0.0845, 0.1077, 0.4362], ["O", 0.3567, 0.67, 0.8995], ["Sr", 0.8836, 0.117, 0.9105], ["Sr", 0.2296, 0.0277, 0.5818], ["O", 0.2223, 0.5973, 0.5227], ["O", 0.8073, 0.0288, 0.6804], ["Sr", 0.0001, 0.2992, 0.5885], ["Sr", 0.1669, 0.1639, 0.6664], ["O", 0.4373, 0.3169, 0.7307], ["O", 0.7079, 0.7467, 0.9048], ["O", 0.5297, 0.9265, 0.6889], ["O", 0.9042, 0.7144, 0.8727], ["Sr", 0.2744, 0.7521, 0.8063], ["O", 0.5486, 0.9951, 0.9102], ["O", 0.3515, 0.5641, 0.8381], ["O", 0.7542, 0.5538, 0.7618], ["O", 0.2281, 0.7089, 0.7408], ["O", 0.6185, 0.6658, 0.6205], ["O", 0.3336, 0.125, 0.8771], ["O", 0.8495, 0.7012, 0.567], ["O", 0.2064, 0.8736, 0.8542], ["O", 0.485, 0.4815, 0.4498], ["Sr", 0.864, 0.5915, 0.7081], ["Si", 0.0649, 0.9615, 0.9493], ["Sr", 0.685, 0.8517, 0.6593], ["O", 0.9968, 0.7129, 0.7409], ["Sr", 0.9678, 0.8848, 0.702], ["Sr", 0.7081, 0.0159, 0.4625], ["O", 0.2447, 0.1618, 0.8141], ["O", 0.4523, 0.0653, 0.8198], ["O", 0.5475, 0.1827, 0.5069], ["O", 0.7417, 0.269, 0.7305], ["Sr", 0.0348, 0.0307, 0.5147], ["O", 0.2582, 0.8182, 0.452], ["Sr", 0.3316, 0.5678, 0.6998], ["O", 0.1686, 0.6098, 0.4264], ["O", 0.0725, 0.8246, 0.9564], ["O", 0.8881, 0.4656, 0.8399], ["Sr", 0.7367, 0.2284, 0.5327]]}, "structure_after_r2scan": {"lattice_angstrom": [[11.81, 0.0, 0.0], [0.0, 11.81, 0.0], [0.0, 0.0, 37.024]], "sites_fractional": [["In", 0.9776, 0.9931, 0.3983], ["In", 0.167, 0.2514, 0.4159], ["In", 0.0103, 0.5122, 0.4106], ["In", 0.2478, 0.7364, 0.4022], ["In", 0.5038, 0.9964, 0.3917], ["In", 0.7206, 0.2436, 0.3889], ["In", 0.524, 0.5436, 0.3998], ["In", 0.7629, 0.7537, 0.3973], ["P", 0.1159, 0.378, 0.362], ["P", 0.3554, 0.1276, 0.3641], ["P", 0.1203, 0.8707, 0.3625], ["P", 0.3768, 0.6336, 0.3594], ["P", 0.6078, 0.3896, 0.3561], ["P", 0.8725, 0.1298, 0.3577], ["P", 0.6333, 0.8704, 0.3562], ["P", 0.8828, 0.6165, 0.3614], ["In", 0.0042, 0.2538, 0.319], ["In", 0.2481, 0.9997, 0.3211], ["In", 0.9989, 0.7469, 0.3201], ["In", 0.2488, 0.4958, 0.3211], ["In", 0.4858, 0.2418, 0.3208], ["In", 0.7505, 0.001, 0.3178], ["In", 0.5021, 0.7521, 0.3178], ["In", 0.752, 0.5014, 0.3193], ["P", 0.125, 0.125, 0.2791], ["P", 0.375, 0.375, 0.2791], ["P", 0.125, 0.625, 0.2791], ["P", 0.375, 0.875, 0.2791], ["P", 0.625, 0.125, 0.2791], ["P", 0.875, 0.375, 0.2791], ["P", 0.625, 0.625, 0.2791], ["P", 0.875, 0.875, 0.2791], ["In", 0.0, 0.0, 0.2392], ["In", 0.25, 0.25, 0.2392], ["In", 0.0, 0.5, 0.2392], ["In", 0.25, 0.75, 0.2392], ["In", 0.5, 0.0, 0.2392], ["In", 0.75, 0.25, 0.2392], ["In", 0.5, 0.5, 0.2392], ["In", 0.75, 0.75, 0.2392], ["P", 0.125, 0.375, 0.1994], ["P", 0.375, 0.125, 0.1994], ["P", 0.125, 0.875, 0.1994], ["P", 0.375, 0.625, 0.1994], ["P", 0.625, 0.375, 0.1994], ["P", 0.875, 0.125, 0.1994], ["P", 0.625, 0.875, 0.1994], ["P", 0.875, 0.625, 0.1994], ["In", 0.0, 0.25, 0.1595], ["In", 0.25, 0.0, 0.1595], ["In", 0.0, 0.75, 0.1595], ["In", 0.25, 0.5, 0.1595], ["In", 0.5, 0.25, 0.1595], ["In", 0.75, 0.0, 0.1595], ["In", 0.5, 0.75, 0.1595], ["In", 0.75, 0.5, 0.1595], ["P", 0.125, 0.125, 0.1196], ["P", 0.375, 0.375, 0.1196], ["P", 0.125, 0.625, 0.1196], ["P", 0.375, 0.875, 0.1196], ["P", 0.625, 0.125, 0.1196], ["P", 0.875, 0.375, 0.1196], ["P", 0.625, 0.625, 0.1196], ["P", 0.875, 0.875, 0.1196], ["In", 0.9977, 0.0012, 0.0793], ["In", 0.253, 0.2474, 0.0812], ["In", 0.9964, 0.5059, 0.0818], ["In", 0.2571, 0.7419, 0.0804], ["In", 0.5025, 0.0011, 0.0805], ["In", 0.7517, 0.2459, 0.0773], ["In", 0.501, 0.4998, 0.0766], ["In", 0.7516, 0.7512, 0.0783], ["P", 0.1222, 0.3747, 0.0476], ["P", 0.3836, 0.1312, 0.0376], ["P", 0.1182, 0.8556, 0.042], ["P", 0.3672, 0.6202, 0.0346], ["P", 0.6303, 0.373, 0.034], ["P", 0.8788, 0.1223, 0.0361], ["P", 0.643, 0.8987, 0.0399], ["P", 0.8856, 0.6277, 0.0383], ["In", 0.0004, 0.2692, 0.0014], ["In", 0.2437, 0.9955, 0.0134], ["In", 0.0356, 0.7115, 0.9936], ["In", 0.2266, 0.4491, 0.9937], ["In", 0.4869, 0.2684, 0.9922], ["In", 0.7939, 0.978, 0.9888], ["In", 0.5173, 0.7548, 0.0145], ["In", 0.789, 0.479, 0.9991], ["Sr", 0.5848, 0.7378, 0.7437], ["Sr", 0.9106, 0.2432, 0.4588], ["Si", 0.4626, 0.9225, 0.7942], ["O", 0.8258, 0.9276, 0.8735], ["Sr", 0.7587, 0.3773, 0.785], ["Sr", 0.3963, 0.3474, 0.6098], ["O", 0.5866, 0.9373, 0.7759], ["O", 0.4681, 0.8259, 0.8266], ["O", 0.7326, 0.3094, 0.4401], ["O", 0.2972, 0.2468, 0.4526], ["O", 0.2293, 0.0195, 0.5147], ["Sr", 0.2029, 0.1875, 0.9188], ["Sr", 0.0042, 0.4854, 0.5029], ["O", 0.0953, 0.5243, 0.7248], ["Si", 0.0618, 0.395, 0.7407], ["Sr", 0.598, 0.072, 0.7199], ["O", 0.9128, 0.2306, 0.647], ["O", 0.6747, 0.5042, 0.6676], ["O", 0.1503, 0.3616, 0.7729], ["O", 0.8927, 0.372, 0.9705], ["Sr", 0.0348, 0.7615, 0.4531], ["O", 0.1455, 0.5427, 0.8751], ["O", 0.418, 0.2625, 0.8246], ["Si", 0.8011, 0.7925, 0.874], ["Sr", 0.0121, 0.7058, 0.5797], ["Si", 0.6039, 0.0973, 0.9228], ["O", 0.4312, 0.7966, 0.5445], ["O", 0.6397, 0.6583, 0.4246], ["O", 0.9517, 0.0227, 0.9629], ["O", 0.9114, 0.5939, 0.4548], ["O", 0.6143, 0.1216, 0.4096], ["O", 0.0345, 0.2603, 0.8861], ["Sr", 0.3032, 0.8975, 0.7057], ["Sr", 0.5193, 0.7479, 0.4814], ["O", 0.4505, 0.5223, 0.6573], ["Si", 0.1728, 0.8336, 0.6343], ["Sr", 0.633, 0.7756, 0.567], ["Sr", 0.3663, 0.8982, 0.8818], ["O", 0.7091, 0.07, 0.9503], ["Sr", 0.8836, 0.1908, 0.7097], ["O", 0.7636, 0.588, 0.9548], ["Sr", 0.0499, 0.4217, 0.8291], ["O", 0.3271, 0.4344, 0.8987], ["Sr", 0.698, 0.3005, 0.6456], ["O", 0.3433, 0.1103, 0.7014], ["Si", 0.5749, 0.5383, 0.6385], ["Sr", 0.4495, 0.0431, 0.6366], ["Sr", 0.0448, 0.4297, 0.9243], ["O", 0.3784, 0.1411, 0.5807], ["Sr", 0.3256, 0.2083, 0.5193], ["O", 0.0648, 0.4933, 0.5689], ["O", 0.5173, 0.1929, 0.942], ["O", 0.0716, 0.3006, 0.7097], ["Sr", 0.5064, 0.9988, 0.5427], ["Sr", 0.7177, 0.5005, 0.4639], ["O", 0.2827, 0.2772, 0.6578], ["O", 0.364, 0.889, 0.767], ["Sr", 0.4576, 0.558, 0.937], ["O", 0.0173, 0.1039, 0.5789], ["Sr", 0.8246, 0.0672, 0.6145], ["Sr", 0.8648, 0.6492, 0.8032], ["Si", 0.3761, 0.2388, 0.688], ["Si", 0.3534, 0.1424, 0.8289], ["O", 0.5799, 0.5, 0.8865], ["Sr", 0.3448, 0.4133, 0.7838], ["O", 0.0722, 0.0038, 0.9045], ["Sr", 0.7272, 0.5072, 0.5606], ["Sr", 0.1142, 0.0284, 0.843], ["O", 0.7467, 0.7579, 0.7056], ["O", 0.7153, 0.7584, 0.8407], ["O", 0.0381, 0.8162, 0.6419], ["O", 0.4776, 0.9352, 0.443], ["Si", 0.2851, 0.5435, 0.8753], ["O", 0.7622, 0.2495, 0.5868], ["O", 0.2185, 0.9631, 0.6433], ["O", 0.083, 0.6138, 0.7921], ["Sr", 0.237, 0.7988, 0.5212], ["O", 0.9347, 0.4018, 0.7568], ["Si", 0.0805, 0.6456, 0.7494], ["O", 0.429, 0.5782, 0.7486], ["Sr", 0.2836, 0.0112, 0.4515], ["O", 0.6625, 0.1586, 0.8872], ["Sr", 0.8133, 0.7484, 0.5046], ["Sr", 0.1928, 0.1665, 0.7449], ["Sr", 0.3714, 0.6838, 0.6012], ["Sr", 0.6392, 0.9748, 0.8485], ["O", 0.5857, 0.7141, 0.9646], ["O", 0.6552, 0.8767, 0.5084], ["O", 0.7994, 0.8045, 0.9764], ["O", 0.389, 0.4046, 0.9775], ["O", 0.0668, 0.3783, 0.4472], ["O", 0.6528, 0.6174, 0.5125], ["Sr", 0.5559, 0.4342, 0.7189], ["O", 0.5016, 0.2308, 0.6672], ["Sr", 0.2691, 0.4707, 0.466], ["Si", 0.1956, 0.4912, 0.5525], ["O", 0.5859, 0.4422, 0.6064], ["Sr", 0.7747, 0.5284, 0.8901], ["Sr", 0.493, 0.3138, 0.8835], ["O", 0.8397, 0.1009, 0.4953], ["Sr", 0.5057, 0.2632, 0.4443], ["O", 0.8335, 0.3908, 0.5144], ["O", 0.2572, 0.7451, 0.6553], ["O", 0.119, 0.5754, 0.9703], ["Sr", 0.1013, 0.7403, 0.8895], ["Sr", 0.5335, 0.635, 0.841], ["O", 0.6167, 0.9623, 0.5998], ["Si", 0.7207, 0.7198, 0.953], ["O", 0.8666, 0.8753, 0.4266], ["O", 0.1829, 0.0177, 0.9627], ["O", 0.2917, 0.5053, 0.5831], ["O", 0.1375, 0.3071, 0.9665], ["O", 0.2101, 0.375, 0.5282], ["O", 0.0454, 0.0498, 0.7146], ["O", 0.0145, 0.8107, 0.5161], ["O", 0.1955, 0.8145, 0.59], ["O", 0.0724, 0.1031, 0.4322], ["O", 0.3336, 0.6626, 0.8942], ["Sr", 0.8765, 0.1176, 0.9058], ["Sr", 0.2059, 0.0306, 0.5804], ["O", 0.1985, 0.5915, 0.521], ["O", 0.7699, 0.0249, 0.679], ["Sr", 0.9593, 0.2976, 0.5868], ["Sr", 0.1097, 0.155, 0.6612], ["O", 0.3801, 0.3218, 0.7232], ["O", 0.7251, 0.7507, 0.9099], ["O", 0.5011, 0.9112, 0.6869], ["O", 0.9076, 0.7064, 0.8715], ["Sr", 0.2685, 0.7296, 0.8001], ["O", 0.5358, 0.9884, 0.9074], ["O", 0.3367, 0.5464, 0.8339], ["O", 0.7002, 0.5579, 0.7628], ["O", 0.1878, 0.7217, 0.7372], ["O", 0.5828, 0.6652, 0.621], ["O", 0.3147, 0.1117, 0.8702], ["O", 0.8224, 0.6848, 0.5663], ["O", 0.1984, 0.8546, 0.8471], ["O", 0.4706, 0.4728, 0.4472], ["Sr", 0.8231, 0.5777, 0.7104], ["Si", 0.0638, 0.9621, 0.9461], ["Sr", 0.6598, 0.8457, 0.6566], ["O", 0.9592, 0.7019, 0.7404], ["Sr", 0.9328, 0.8763, 0.7008], ["Sr", 0.6861, 0.0085, 0.4618], ["O", 0.2415, 0.13, 0.8044], ["O", 0.4443, 0.0394, 0.8187], ["O", 0.5284, 0.1664, 0.5013], ["O", 0.6955, 0.2679, 0.73], ["Sr", 0.0069, 0.0173, 0.5181], ["O", 0.2407, 0.812, 0.4524], ["Sr", 0.2932, 0.5784, 0.6981], ["O", 0.153, 0.6053, 0.4255], ["O", 0.0624, 0.8245, 0.9502], ["O", 0.8536, 0.4698, 0.8348], ["Sr", 0.7139, 0.2269, 0.5261]]}, "definitions": "The barrier for holes is the channel's valence edge less the insulator's, and that for electrons is the insulator's conduction edge less the channel's. By our own rule, the glass's valence edge passes over one filled level for every 20 anions, which in oxides usually puts it 0.2 to 0.7 eV under the highest, and with nitrogen can put it further. Its conduction edge passes over up to as many empty levels that are spread over fewer than ten atoms.", "run_times": ["r²SCAN and HSE06 on the channel's crystal in our DFT code (8 atoms): 28 s on 16 vCPUs (AMD EPYC).", "melt, quench and vibrations of the glass with PET-MAD, 6 runs (99 atoms): 1,245 to 2,985 s each on 4 vCPUs (AMD EPYC).", "r²SCAN relaxation of the glass in our DFT code, 6 runs (99 atoms): 154 to 745 s each on 16 vCPUs (AMD EPYC, Intel Xeon).", "levels of the glass in our DFT code, once with HSE06 and twice with dielectric-dependent PBE0, 6 runs (99 atoms): 181 to 401 s each on 16 vCPUs (AMD EPYC, Intel Xeon).", "melt and quench of the insulator on the channel with PET-MAD, 10 runs (243 atoms): 553 to 802 s each on 16 vCPUs (Intel Xeon).", "r²SCAN relaxation of the stack in our DFT code, 10 runs (243 atoms): 340 to 906 s each on 16 vCPUs (AMD EPYC, Intel Xeon)."]}